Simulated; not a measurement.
{"formula": "Hf3ZrN4", "space_group": "P6_3/mmc", "property": "relaxed structure and formation energy", "method": {"name": "r²SCAN", "program": "dft", "known_error": "On compounds other than oxides and halides in our tests, it missed measured formation enthalpies by 0.06 eV per atom and volumes by 1.6% on average. Its competing phases and elements may have used any of our builds. Put on one zero, their energies agreed within 0.13 meV per atom in nine of ten, but about one magnetic run in fifty ended in another state."}, "notes": ["A learned potential took the relaxation's first steps, and DFT finished it. No distortion of lower symmetry was looked for, except any that an order of spins or orbitals brings, so the crystal may be unstable against one.", "The values with spin–orbit coupling rest on a further run, with no atom moved. All the others leave it out.", "The hull is built from a list of measured and predicted phases of these elements, in the same method. Most of those were relaxed by a learned potential and then loosely by DFT, which in a few left the potential's cell as it was.", "In our tests the cohesive energies of 22 transition metals missed by 0.4 eV per atom on average, and a compound carries its elements' errors in proportion.", "The states at the Fermi level are averaged over about 0.1 eV.", "A label such as Hf1 counts that element's sites, in the structure's order.", "The formation energy is relative to hcp Hf, ω-Zr (lower in r²SCAN than its usual form) and N₂ molecules.", "Our list of phases has no other structure of this formula, so none was compared."], "structure": {"cell": {"a": 3.194, "c": 21.244}, "sites": [["Hf", "2a", 0, 0, 0], ["Hf", "4f", "1/3", "2/3", 0.6236], ["Zr", "2c", "1/3", "2/3", 0.25], ["N", "4e", 0, 0, 0.1822], ["N", "4f", "1/3", "2/3", 0.063]], "relaxed_in": "r²SCAN", "before_relaxation": {"source": "a calculated one from the Alexandria database", "space_group": "P6_3/mmc", "cell": {"a": 3.204, "c": 21.336}, "sites": [["Hf", "2a", 0, 0, 0], ["Hf", "4f", "1/3", "2/3", 0.6235], ["Zr", "2c", "1/3", "2/3", 0.25], ["N", "4e", 0, 0, 0.1821], ["N", "4f", "1/3", "2/3", 0.0631]]}}, "values": {"formation_energy_eV_per_atom": -1.914, "energy_above_hull_meV_per_atom": 30, "cohesive_energy_eV_per_atom": 7.41, "band_gap_eV": 0.0, "states_at_fermi_level_per_eV_per_atom": 0.21, "unenhanced_sommerfeld_coefficient_mJ_per_K2_per_mol_of_atoms": 0.49, "density_g_per_cm3": 12.08, "volume_Å3_per_atom": 11.73, "magnetic_order": "none", "formation_energy_with_spin_orbit_eV_per_atom": -1.91, "band_gap_with_spin_orbit_eV": 0.0, "states_at_fermi_level_with_spin_orbit_per_eV_per_atom": 0.2, "dimensions_of_bonding": 3, "is_polar": false, "nearest_neighbours_Å": {"Hf–N": 2.23, "Zr–N": 2.34}, "neighbours": {"Hf1": "6 N at 2.28 Å and 12 Hf (6 at 3.19 and 6 at 3.21 Å) [HfN₆ octahedron]", "Hf2": "6 N (3 at 2.23 and 3 at 2.25 Å), 9 Hf (6 at 3.19 and 3 at 3.21 Å) and 3 Zr at 3.26 Å [HfN₆ octahedron]", "Zr": "6 N at 2.34 Å, 6 Zr at 3.19 Å and 6 Hf at 3.26 Å [ZrN₆ trigonal prism]", "N1": "3 Hf at 2.23 Å and 3 Zr at 2.34 Å", "N2": "6 Hf (3 at 2.25 and 3 at 2.28 Å)"}, "lowest_mixture_of_other_formulas": [{"formula": "HfN", "space_group": "P6_3/mmc", "share_of_atoms": 0.5, "formation_energy_eV_per_atom": -1.918, "structure_is_from": "OQMD"}, {"formula": "HfZrN2", "space_group": "P6_3/mmc", "share_of_atoms": 0.5, "formation_energy_eV_per_atom": -1.97, "structure_is_from": "Alexandria"}], "energy_above_that_mixture_meV_per_atom": 30}, "notes_on_the_results": {"notes": ["Through its 6 N, Hf1 shares edges with 12 Hf, and corners with 6 Hf (Hf–N–Hf 179°). Through its 6 N, Hf2 shares edges with 9 Hf and 3 Zr, and corners with 3 Hf (Hf–N–Hf 179°) and 3 Zr. Through its 6 N, Zr shares edges with 6 Hf and 6 Zr, and corners with 6 Hf.", "The HfN in the mixture lies 39 meV per atom below a measured form, which is in space group Fm-3m (COD 1539063).", "The relaxed crystal is itself among the listed phases, one from Alexandria.", "No lower state came from starting with parallel spins.", "Its electrons could fill whole bands, but these overlap the next by at least 1.40 eV."]}, "run_times": {"relaxation_and_ground_state": ["The learned potential PET-MAD, first guess at the structure, which DFT may not use (16 atoms): 11 s on 4 vCPUs (Intel Xeon).", "r²SCAN single point, 5 runs (16 atoms): from 15 s (98 k-points, spin-polarised) to 32 s (242 k-points, spin-polarised, light settings) on 4 vCPUs, summing to 1.9 min.", "r²SCAN relaxation (16 atoms, 288 k-points, 5 steps): 33 s on 4 vCPUs (Intel Xeon 6975P-C).", "r²SCAN relaxation (16 atoms, 768 k-points, 4 steps): 15 s on 16 vCPUs (Intel Xeon).", "r²SCAN single point with band energies (16 atoms, 288 k-points, bands at 153 k-points): 39 s on 4 vCPUs (Intel Xeon 6975P-C).", "r²SCAN single point with density of states (16 atoms, 162 k-points, 1,296-point k-mesh for the density of states): 41 s on 4 vCPUs (Intel Xeon Platinum 8488C).", "r²SCAN+SOC single point with density of states (16 atoms, 162 k-points, 1,296-point k-mesh for the density of states): 4 s on one H100 GPU.", "Together these used 20 vCPU-minutes and 4 s of an H100."]}}